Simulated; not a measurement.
{"material": "amorphous La₀.₈Al₀.₂O₀.₉₁N₀.₃₉ on monolayer WS₂", "family": "amorphous insulators on monolayer channels", "design": {"channel": "WS2", "host": "La", "guest": "Al", "share": 0.2, "nitrogen": 0.3}, "what": "one periodic stack of amorphous La₀.₈Al₀.₂O₀.₉₁N₀.₃₉ and monolayer WS₂, with two interfaces", "formula": "Al9La36W12H8N19O43S24", "method": "A stack is periodic, with one perfect trigonal prismatic sheet of 12 formula units between the two faces of a film of the insulator. The film was melted and quenched alone by the learned potential PET-MAD, with every mass set to 25 u, and four hydrogens on each face, which extra anions balance (two H₂O in an oxide). Restraints kept it within 21 Å, the anions apart, and each hydrogen on an anion near its face. That potential, with D3's dispersion, laid the sheet on the film and set the stack's height. Then r²SCAN+rVV10 relaxed its atoms for up to about eight steps at Γ, and r²SCAN at one other k-point lined up the sheet and the film's middle by the potentials at their atoms. The insulator's edges are medians over 6 cells of the glass alone, which PET-MAD quenched and r²SCAN relaxed. They are from PBE0 with 1/ε∞ of exact exchange, in one snapshot of PET-MAD's zero-point and 300 K vibrations. The sheet is cut from the 2H crystal, as r²SCAN+rVV10 relaxes that. Its edges are the free sheet's in HSE06, each moved as spin–orbit coupling moves r²SCAN's. The code is our DFT code, but for the crystal, the spin–orbit shifts and the glass's ε∞, which are VASP's.", "check_against_measurements": {"summary": "This method failed its check, against 20 barriers for holes by photoemission on MoS₂ and WS₂ of one or more layers. A change of insulator was 1.31 eV off (root mean square), where 0.5 was allowed and predicting no change gives 1.28. The values were 1.0 eV off, and the worst, one each of TiO₂ and ZnO, 2.5 eV. Three changes of channel on silica were 0.95 eV off, against 0.57. Six conduction edges by internal photoemission were from 0.4 eV too low to 1.4 eV too high. These figures are from before hydrogen was tethered to the anions in the melt. The channel's gap, which the barrier for electrons subtracts, is unchecked, as are the density, the permittivity and the bonds.", "properties": {}}, "caveats": ["The barriers rest on the dipoles of the film's faces, which the potential and the assumed amount of hydrogen set, and the standard errors leave that out. The potential feels no long-range field, and nothing keeps a film unpolarised. So a stack's barriers are for the film's middle, between faces whose own can differ by 2 eV. An insulator that is grown on a sheet may meet it quite differently, and its screening of the sheet's gap isn't included.", "A stack has a gap if r²SCAN gives it over 0.3 eV at its one k-point. The others are averaged in, and the mean is unsound if they are the majority.", "By our own rule, a cell is partly crystallised if its cations' strongest Bragg peak is over half a perfect crystal's. Glassy ones have 0.15 to 0.4 of it, and some lie between.", "The hybrid's gaps of these glasses can miss those of real films by about 2 eV either way. Silica's is 9.9 eV against a measured 8.9 (Afanas'ev and Stesmans, 2000).", "The quick quench leaves defects in some films, such as molecules of water, or silicon with under four anions."], "this_stack": {"electron_barrier_ev": null, "hole_barrier_ev": null, "r2scan_gap_at_one_k_point_ev": 0.091}, "mean_of_all_stacks": {"electron_barrier_ev": null, "hole_barrier_ev": null, "percent_with_a_gap": 6.25}, "partly_crystallised": false, "strongest_bragg_peak_of_the_cations": 0.214, "closest_pair_across_without_hydrogen": {"atoms": "S–O", "angstrom": 2.83}, "hydrogens_on_no_anion": 0, "oxygens_with_two_or_more_hydrogens": 0, "quench_ps": 15.0, "structure_from_learned_potential": {"lattice_angstrom": [[10.97, 0.0, 0.0], [-5.485, 9.5, 0.0], [0.0, 0.0, 25.608]], "sites_fractional": [["W", 0.1941, 0.6742, 0.0522], ["S", 0.8601, 0.3413, 0.9926], ["S", 0.8624, 0.3427, 0.1143], ["W", 0.362, 0.0101, 0.0519], ["S", 0.0278, 0.6737, 0.9899], ["S", 0.0288, 0.6768, 0.1123], ["W", 0.1969, 0.1759, 0.0502], ["S", 0.862, 0.8421, 0.9883], ["S", 0.8614, 0.8428, 0.1106], ["W", 0.3616, 0.5089, 0.0516], ["S", 0.0307, 0.1786, 0.9897], ["S", 0.0298, 0.1749, 0.1097], ["W", 0.5287, 0.8414, 0.0513], ["S", 0.194, 0.5081, 0.9913], ["S", 0.1952, 0.5086, 0.1137], ["W", 0.5284, 0.342, 0.0514], ["S", 0.1961, 0.0084, 0.9892], ["S", 0.1932, 0.0083, 0.1117], ["W", 0.6951, 0.6756, 0.0502], ["S", 0.3626, 0.3434, 0.9896], ["S", 0.3611, 0.3419, 0.1122], ["W", 0.8635, 0.0088, 0.0497], ["S", 0.5277, 0.6747, 0.9897], ["S", 0.5296, 0.6763, 0.1122], ["W", 0.6944, 0.1761, 0.053], ["S", 0.3599, 0.8418, 0.9922], ["S", 0.3625, 0.8428, 0.1126], ["W", 0.8611, 0.5089, 0.0522], ["S", 0.5294, 0.1751, 0.9908], ["S", 0.5277, 0.1765, 0.114], ["W", 0.0282, 0.8422, 0.0502], ["S", 0.6955, 0.5076, 0.99], ["S", 0.6944, 0.5106, 0.1124], ["W", 0.029, 0.3434, 0.0521], ["S", 0.6972, 0.0127, 0.9913], ["S", 0.6968, 0.0065, 0.1112], ["N", 0.5954, 0.777, 0.2893], ["La", 0.6966, 0.9938, 0.3532], ["O", 0.4279, 0.5816, 0.7596], ["O", 0.2133, 0.7226, 0.3458], ["N", 0.4723, 0.9698, 0.3137], ["La", 0.5975, 0.6706, 0.6949], ["La", 0.2331, 0.7569, 0.621], ["O", 0.447, 0.0156, 0.6083], ["N", 0.1112, 0.3637, 0.3172], ["La", 0.0799, 0.7842, 0.5093], ["La", 0.736, 0.8135, 0.5051], ["O", 0.0122, 0.5857, 0.5751], ["O", 0.0982, 0.3173, 0.7688], ["O", 0.3488, 0.7607, 0.2356], ["La", 0.4678, 0.9706, 0.7463], ["O", 0.301, 0.1005, 0.2343], ["O", 0.6951, 0.2595, 0.5234], ["N", 0.0287, 0.9972, 0.7405], ["La", 0.2567, 0.5486, 0.5053], ["La", 0.4826, 0.0293, 0.5119], ["O", 0.9146, 0.0064, 0.3135], ["N", 0.7005, 0.5493, 0.5231], ["Al", 0.5103, 0.483, 0.5063], ["N", 0.1897, 0.2005, 0.404], ["O", 0.9257, 0.3667, 0.8734], ["La", 0.4863, 0.2397, 0.6365], ["O", 0.7173, 0.9032, 0.8047], ["N", 0.3841, 0.4633, 0.3669], ["La", 0.1414, 0.3041, 0.8587], ["O", 0.0318, 0.2932, 0.5257], ["Al", 0.8603, 0.5987, 0.2665], ["La", 0.9316, 0.9088, 0.8368], ["N", 0.2343, 0.7629, 0.7095], ["O", 0.3197, 0.2626, 0.8189], ["Al", 0.673, 0.3874, 0.4867], ["O", 0.7811, 0.6211, 0.7033], ["O", 0.9552, 0.546, 0.7748], ["La", 0.9244, 0.3123, 0.2646], ["O", 0.034, 0.7435, 0.4251], ["N", 0.0012, 0.9437, 0.5289], ["N", 0.4636, 0.208, 0.7288], ["La", 0.9627, 0.357, 0.5998], ["N", 0.8883, 0.1383, 0.6458], ["O", 0.7673, 0.3902, 0.428], ["O", 0.4928, 0.6306, 0.4898], ["O", 0.9952, 0.554, 0.2749], ["O", 0.6422, 0.3855, 0.8167], ["La", 0.3218, 0.6125, 0.309], ["La", 0.0028, 0.9969, 0.6188], ["La", 0.7439, 0.3812, 0.7362], ["La", 0.7331, 0.1041, 0.8583], ["La", 0.9637, 0.8954, 0.3837], ["O", 0.683, 0.9931, 0.5249], ["La", 0.1845, 0.8261, 0.26], ["La", 0.8105, 0.5995, 0.6078], ["O", 0.0458, 0.8092, 0.6362], ["O", 0.3024, 0.7749, 0.5258], ["La", 0.3335, 0.9628, 0.3815], ["O", 0.2243, 0.5003, 0.613], ["La", 0.8112, 0.896, 0.237], ["O", 0.7203, 0.1665, 0.7707], ["O", 0.5903, 0.0913, 0.422], ["La", 0.5529, 0.2041, 0.2664], ["La", 0.8388, 0.182, 0.47], ["O", 0.2743, 1.0, 0.4782], ["N", 0.9424, 0.1069, 0.8684], ["O", 0.1221, 0.4528, 0.4263], ["O", 0.0103, 0.1535, 0.2258], ["N", 0.6817, 0.4492, 0.2604], ["N", 0.9412, 0.7669, 0.2289], ["La", 0.0256, 0.7744, 0.7302], ["O", 0.6076, 0.8991, 0.6994], ["N", 0.4946, 0.2571, 0.3541], ["O", 0.2597, 0.5799, 0.8694], ["O", 0.766, 0.2505, 0.3373], ["La", 0.205, 0.58, 0.7651], ["Al", 0.3168, 0.4046, 0.6115], ["La", 0.6096, 0.5455, 0.3263], ["Al", 0.3981, 0.312, 0.4], ["O", 0.4844, 0.4726, 0.6416], ["O", 0.745, 0.8119, 0.6107], ["O", 0.8589, 0.669, 0.3333], ["La", 0.2903, 0.8476, 0.8738], ["O", 0.7479, 0.6862, 0.8574], ["O", 0.7357, 0.3669, 0.642], ["Al", 0.5194, 0.8882, 0.259], ["La", 0.8556, 0.5517, 0.8576], ["O", 0.5356, 0.8766, 0.8935], ["N", 0.4806, 0.3278, 0.4662], ["O", 0.3479, 0.3953, 0.5441], ["La", 0.5406, 0.6953, 0.8379], ["La", 0.1657, 0.1701, 0.2977], ["La", 0.8651, 0.0884, 0.7369], ["La", 0.2354, 0.2258, 0.7324], ["Al", 0.4681, 0.2409, 0.8052], ["N", 0.6791, 0.058, 0.2353], ["La", 0.199, 0.1656, 0.4952], ["Al", 0.6444, 0.2525, 0.3854], ["O", 0.0661, 0.7843, 0.8432], ["N", 0.8071, 0.961, 0.4268], ["O", 0.1637, 0.9654, 0.3278], ["Al", 0.187, 0.3669, 0.3841], ["La", 0.6662, 0.9839, 0.6166], ["O", 0.2394, 0.2239, 0.6336], ["O", 0.3767, 0.7923, 0.8051], ["N", 0.4496, 0.0797, 0.839], ["La", 0.9899, 0.5506, 0.3754], ["H", 0.2925, 0.1155, 0.1977], ["H", 0.7068, 0.0727, 0.1968], ["H", 0.0448, 0.1772, 0.1903], ["H", 0.9431, 0.7478, 0.19], ["H", 0.4749, 0.1169, 0.8768], ["H", 0.5521, 0.8626, 0.9293], ["H", 0.2322, 0.5599, 0.9058], ["H", 0.9325, 0.3621, 0.9109]]}, "structure_after_r2scan": {"lattice_angstrom": [[10.97, 0.0, 0.0], [-5.485, 9.5, 0.0], [0.0, 0.0, 25.608]], "sites_fractional": [["W", 0.2685, 0.7271, 0.0564], ["S", 0.936, 0.3949, 0.9948], ["S", 0.935, 0.3922, 0.1162], ["W", 0.4373, 0.0616, 0.0542], ["S", 0.1022, 0.7243, 0.9935], ["S", 0.1016, 0.7297, 0.1162], ["W", 0.2698, 0.2292, 0.0517], ["S", 0.9353, 0.8929, 0.9899], ["S", 0.9357, 0.8973, 0.113], ["W", 0.4354, 0.5592, 0.055], ["S", 0.1035, 0.231, 0.9899], ["S", 0.1036, 0.2254, 0.1124], ["W", 0.6015, 0.8948, 0.0537], ["S", 0.2702, 0.5626, 0.9951], ["S", 0.2691, 0.5591, 0.1169], ["W", 0.6026, 0.3937, 0.0535], ["S", 0.27, 0.0597, 0.9913], ["S", 0.2675, 0.0614, 0.1126], ["W", 0.771, 0.7273, 0.0529], ["S", 0.4378, 0.3968, 0.9916], ["S", 0.4348, 0.3909, 0.115], ["W", 0.9372, 0.0615, 0.0504], ["S", 0.6014, 0.725, 0.9932], ["S", 0.6048, 0.7287, 0.1151], ["W", 0.7671, 0.2259, 0.0541], ["S", 0.4305, 0.8924, 0.9949], ["S", 0.4374, 0.8958, 0.1164], ["W", 0.9344, 0.561, 0.0553], ["S", 0.6025, 0.2269, 0.9921], ["S", 0.6023, 0.2281, 0.1159], ["W", 0.1001, 0.893, 0.0525], ["S", 0.7704, 0.5595, 0.9922], ["S", 0.7662, 0.5597, 0.1153], ["W", 0.1039, 0.394, 0.0544], ["S", 0.7678, 0.0616, 0.991], ["S", 0.7729, 0.0599, 0.113], ["N", 0.5642, 0.7539, 0.2871], ["La", 0.6589, 0.9645, 0.3535], ["O", 0.4121, 0.5728, 0.7603], ["O", 0.1864, 0.6965, 0.3414], ["N", 0.4369, 0.9439, 0.3105], ["La", 0.5733, 0.6522, 0.6923], ["La", 0.2103, 0.7414, 0.6203], ["O", 0.4243, 0.9997, 0.609], ["N", 0.0789, 0.3418, 0.3182], ["La", 0.0566, 0.7673, 0.5071], ["La", 0.7034, 0.7948, 0.5047], ["O", 0.9901, 0.5677, 0.5722], ["O", 0.0799, 0.3078, 0.7689], ["O", 0.3195, 0.7417, 0.2302], ["La", 0.4485, 0.9604, 0.7453], ["O", 0.2712, 0.0768, 0.2352], ["O", 0.6748, 0.2474, 0.5204], ["N", 0.016, 0.9905, 0.7451], ["La", 0.2265, 0.5297, 0.5059], ["La", 0.458, 0.0156, 0.5114], ["O", 0.8833, 0.9877, 0.3131], ["N", 0.6717, 0.5324, 0.5211], ["Al", 0.4815, 0.4644, 0.5038], ["N", 0.1599, 0.1799, 0.4028], ["O", 0.9024, 0.3581, 0.8731], ["La", 0.4624, 0.2234, 0.6368], ["O", 0.7165, 0.9096, 0.8078], ["N", 0.3522, 0.4385, 0.3637], ["La", 0.1316, 0.3011, 0.8561], ["O", 0.0069, 0.2666, 0.5245], ["Al", 0.8289, 0.5748, 0.2637], ["La", 0.9308, 0.912, 0.8407], ["N", 0.218, 0.7551, 0.7101], ["O", 0.3016, 0.2493, 0.8194], ["Al", 0.6467, 0.3719, 0.4843], ["O", 0.76, 0.6087, 0.7006], ["O", 0.9399, 0.5451, 0.7743], ["La", 0.8925, 0.2811, 0.2658], ["O", 0.0187, 0.7268, 0.4215], ["N", 0.9701, 0.9211, 0.5244], ["N", 0.4457, 0.1954, 0.7294], ["La", 0.9324, 0.3345, 0.5978], ["N", 0.8621, 0.1197, 0.6433], ["O", 0.7362, 0.3719, 0.4243], ["O", 0.4607, 0.6096, 0.4865], ["O", 0.9594, 0.5243, 0.272], ["O", 0.6238, 0.3791, 0.8163], ["La", 0.2897, 0.5838, 0.3033], ["La", 0.9764, 0.9824, 0.6141], ["La", 0.7251, 0.3727, 0.7353], ["La", 0.72, 0.0994, 0.8571], ["La", 0.9327, 0.8738, 0.3844], ["O", 0.6569, 0.9787, 0.5248], ["La", 0.1538, 0.8029, 0.2604], ["La", 0.7894, 0.5834, 0.6048], ["O", 0.0243, 0.7958, 0.6338], ["O", 0.2799, 0.7612, 0.526], ["La", 0.2976, 0.9358, 0.3822], ["O", 0.1967, 0.4804, 0.6117], ["La", 0.783, 0.8736, 0.2381], ["O", 0.7057, 0.159, 0.7697], ["O", 0.5573, 0.0682, 0.4206], ["La", 0.521, 0.1787, 0.2669], ["La", 0.8147, 0.1644, 0.4684], ["O", 0.2477, 0.9831, 0.4761], ["N", 0.9365, 0.1027, 0.881], ["O", 0.0924, 0.431, 0.4268], ["O", 0.9854, 0.1323, 0.2236], ["N", 0.6454, 0.4307, 0.2578], ["N", 0.9113, 0.7413, 0.2253], ["La", 0.0048, 0.7674, 0.7274], ["O", 0.5894, 0.8827, 0.7012], ["N", 0.4593, 0.2296, 0.3523], ["O", 0.2601, 0.567, 0.8724], ["O", 0.729, 0.2233, 0.3357], ["La", 0.1902, 0.5764, 0.7659], ["Al", 0.2872, 0.383, 0.6096], ["La", 0.58, 0.5255, 0.3257], ["Al", 0.3674, 0.289, 0.3985], ["O", 0.451, 0.45, 0.6422], ["O", 0.7165, 0.7938, 0.6086], ["O", 0.8325, 0.6492, 0.3297], ["La", 0.2857, 0.8416, 0.8774], ["O", 0.742, 0.6884, 0.8586], ["O", 0.7128, 0.3514, 0.641], ["Al", 0.4881, 0.8643, 0.256], ["La", 0.8423, 0.547, 0.8562], ["O", 0.5368, 0.8725, 0.8965], ["N", 0.4547, 0.3119, 0.4634], ["O", 0.3213, 0.3782, 0.5424], ["La", 0.5347, 0.6935, 0.8355], ["La", 0.1405, 0.1496, 0.2993], ["La", 0.8456, 0.0739, 0.7349], ["La", 0.2179, 0.2164, 0.7316], ["Al", 0.452, 0.2305, 0.8051], ["N", 0.6455, 0.0291, 0.2317], ["La", 0.1681, 0.1471, 0.4944], ["Al", 0.6113, 0.2293, 0.3846], ["O", 0.0585, 0.7761, 0.8541], ["N", 0.7751, 0.9396, 0.4256], ["O", 0.1316, 0.9417, 0.3275], ["Al", 0.1576, 0.3473, 0.3843], ["La", 0.6374, 0.9638, 0.6169], ["O", 0.21, 0.2021, 0.6303], ["O", 0.3649, 0.7868, 0.8075], ["N", 0.4389, 0.0741, 0.842], ["La", 0.9617, 0.5274, 0.373], ["H", 0.2625, 0.0924, 0.1986], ["H", 0.6773, 0.0515, 0.1938], ["H", 0.0313, 0.1614, 0.1901], ["H", 0.9176, 0.7245, 0.1864], ["H", 0.4494, 0.1161, 0.8791], ["H", 0.5742, 0.857, 0.9282], ["H", 0.2469, 0.5602, 0.9097], ["H", 0.9227, 0.3532, 0.9095]]}, "definitions": "The barrier for holes is the channel's valence edge less the insulator's, and that for electrons is the insulator's conduction edge less the channel's. By our own rule, the glass's valence edge passes over one filled level for every 20 anions, which in oxides usually puts it 0.2 to 0.7 eV under the highest, and with nitrogen can put it further. Its conduction edge passes over up to as many empty levels that are spread over fewer than ten atoms.", "notes_on_the_results": {"why_null": "Most of this design's stacks have no gap, so charge can cross their interfaces and pin the line-up. The mean barriers are left null, as are those of each stack with no gap."}, "run_times": ["r²SCAN and HSE06 on the channel in our DFT code, 2 runs (3 to 12 atoms): 22 to 28 s each on 16 vCPUs (AMD EPYC, Intel Xeon).", "melt, quench and vibrations of the glass with PET-MAD, 6 runs (92 atoms): 1,746 to 2,002 s each on 4 vCPUs (AMD EPYC).", "r²SCAN relaxation of the glass in our DFT code, 6 runs (92 atoms): 247 to 709 s each on 16 vCPUs (AMD EPYC, Intel Xeon).", "levels of the glass in our DFT code, once with HSE06 and twice with dielectric-dependent PBE0, 6 runs (92 atoms): 242 to 425 s each on 16 vCPUs (AMD EPYC).", "melt and quench of the film with PET-MAD, 16 runs (115 atoms): 1,530 to 2,993 s each on 4 vCPUs (AMD EPYC).", "relaxation of the sheet on the film with PET-MAD and D3, 16 runs (151 atoms): 333 to 704 s each on 4 vCPUs (AMD EPYC).", "r²SCAN+rVV10 relaxation of the stack in our DFT code, 16 runs (151 atoms): 85 to 222 s each on 16 vCPUs (AMD EPYC)."]}